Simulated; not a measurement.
{"formula": "YbP5", "space_group": "P2_1/m", "property": "electric field gradients and quadrupole couplings", "method": {"name": "r²SCAN", "program": "dft", "known_error": "In our tests on 74 crystals, none a known magnet or with a U, 83 quadrupole couplings lay typically 10% from the measured ones, but small ones can be far off, and in four salts with nearly degenerate d orbitals Fe's Mössbauer splittings were mostly 1.6 to 3 times too large."}, "notes": ["The gradients are for atoms at rest. Vzz is the tensor's principal value of largest size. A site's number counts its element's sites in the structure's order.", "Spin–orbit coupling is left out, which can move the gradients at and beside Yb. In our tests it moved some heavy elements' by next to nothing, and Bi's in Bi₂Se₃ by over half.", "The gradients are those of the magnetic state, whose order, uneven filling of the orbitals or slight distortion can give a site a gradient or an asymmetry that the structure's symmetry forbids. Where it makes a site's atoms differ, the largest is given.", "The remaining notes are on the crystal's structure and ground state.", "r²SCAN binds trivalent Yb too weakly, by about 0.6 eV for each Yb atom beyond its usual error, and divalent YbCl₂ by 0.4, in our tests against measurement. It also puts Yb's filled 4f levels too high, which narrows the gap of a compound of divalent Yb or closes it.", "r²SCAN can give a metal moments that are too large, or that the real one lacks, and can choose the wrong order."], "caution": "Some of these results are doubtful; see the notes after them.", "structure": {"cell": {"a": 4.922, "b": 9.447, "c": 5.355, "beta": 103.96}, "sites": [["Yb", "2e", 0.0208, 0.25, 0.3636], ["P", "2e", 0.2751, 0.25, 0.9135], ["P", "4f", 0.2969, 0.5428, 0.4032], ["P", "4f", 0.3846, 0.5943, 0.0336]], "relaxed_in": "r²SCAN", "starting_structure": "a calculated one from the Materials Project"}, "values": {"sites": {"Yb": {"Vzz_1e21_V_per_m2": null}, "P1": {"Vzz_1e21_V_per_m2": -11.3, "asymmetry": 0.51, "Vzz_axis": "at 89° to its shortest bond (to P)"}, "P2": {"Vzz_1e21_V_per_m2": 7.21, "asymmetry": 0.84, "Vzz_axis": "at 45° to its shortest bond (to P)"}, "P3": {"Vzz_1e21_V_per_m2": -7.56, "asymmetry": 0.11, "Vzz_axis": "at 63° to its shortest bond (to P)"}}}, "ground_state": {"method": "r²SCAN", "program": "dft", "energy_above_hull_meV_per_atom": 13, "magnetic_order": "antiferromagnetic"}, "notes_on_the_results": {"notes": ["In 10²¹ V/m², Vzz comes out as −11.6 (asymmetry 0.44) at Yb. That isn't given as a value, since the f shell may be partly filled, and this calculation can't be relied on for which of its orbitals are filled.", "By Löwdin's projections, P1's p orbital along the axis of Vzz holds 1.55 electrons, and the two across it 1.02 each on average; P2's p orbital along the axis of Vzz holds 0.93 electrons, and the two across it 1.29 each on average; P3's p orbital along the axis of Vzz holds 1.34 electrons, and the two across it 0.99 each on average. These counts move charge from anions to cations, so they compare only between sites with like neighbours, and to about 0.03 electron. In our tests such counts followed large changes of a gradient, but not always those of about 10%.", "Where the asymmetry is near 1, Vzz's sign and axis say little.", "The remaining notes are on the crystal's structure and ground state.", "Another structure of this formula, one from the Materials Project in space group P2_1, lies 13 meV per atom below the crystal."]}, "run_times": {"this_property": ["r²SCAN single point with electric field gradients, 2 runs (24 atoms, spin-polarised): 88 s (192 k-points) and 2.8 min (400 k-points) on 16 vCPUs (AMD EPYC).", "r²SCAN single point (24 atoms, 192 k-points, spin-polarised): 2.1 min on 16 vCPUs (AMD EPYC).", "Together these used 1.7 vCPU-hours."]}}